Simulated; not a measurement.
{"formula": "LaCuSnS3", "space_group": "P2_1/m", "property": "spin–orbit splittings at the band edges", "method": {"name": "r²SCAN with spin–orbit coupling", "program": "dft", "known_error": "In our tests on 11 semiconductors with no atom heavier than tellurium, r²SCAN's split-off energies were typically 5% under the measured ones (in Carrier and Wei, arXiv:cond-mat/0403409), while its gaps are usually too narrow, and its spin splittings have had only one test against measurement (Sakano et al., arXiv:1205.3005)."}, "notes": ["The bands, and so the gap, were made self-consistent with spin–orbit coupling, with no atom moved.", "The crystal has an inversion, which with time reversal keeps every level twofold, so no band's spins are split.", "Coordinates of k are in the reciprocal axes of the conventional cell.", "The remaining notes are on the crystal's structure and ground state.", "r²SCAN puts Cu's and Ag's filled d levels too high, so such a compound's gap is typically 0.6 to 1.1 eV too narrow, and can close."], "caution": "The crystal's structure or ground state is in some doubt; see the notes after the results.", "values": {"r²SCAN_gap_without_the_coupling_eV": 1.68, "r²SCAN_gap_with_the_coupling_eV": 1.67, "valence_top_at": "near k = (0.44, 0, 0.15)", "conduction_bottom_at": "zone-boundary point k = (0, 0, 0.5)", "valence_spin_splitting_meV": 0, "valence_spin_splitting_coefficient_α_eV_Å": 0, "conduction_spin_splitting_meV": 0, "conduction_spin_splitting_coefficient_α_eV_Å": 0}, "structure": {"cell": {"a": 4.383, "b": 10.944, "c": 6.467, "beta": 106.59}, "sites": [["La", "2a", 0, 0, 0], ["Cu", "2e", 0.3463, 0.25, 0.9028], ["Sn", "2e", 0.5889, 0.25, 0.5073], ["S", "2e", 0.0921, 0.25, 0.1619], ["S", "4f", 0.3799, 0.0759, 0.723]], "relaxed_in": "r²SCAN", "starting_structure": "a calculated one from the Alexandria database"}, "ground_state": {"method": "r²SCAN", "program": "dft", "energy_above_hull_meV_per_atom": 77, "magnetic_order": "none"}, "notes_on_the_results": {"notes": ["Without the coupling, neither edge is a threefold level that lies clear of the other bands, so no split-off energy is given.", "The remaining notes are on the crystal's structure and ground state.", "The crystal's relaxation moved far from the starting structure."]}, "run_times": {"this_property": ["r²SCAN+SOC single point with band energies (12 atoms, 40 k-points, with a search for the band edges over many further k-points): 23 s on 16 vCPUs (Intel Xeon)."]}}